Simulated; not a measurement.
{"formula": "Mg6Pd2Sn", "space_group": "Immm", "property": "Bader charges", "method": {"name": "r²SCAN, with Bader's analysis of the density", "program": "our DFT code", "known_error": "In our tests on over 100 crystals, our DFT code's and VASP's mean charges of an element differed by 0.01 e in the median, and by about 0.3 e at most, in perchlorates, where our DFT code's match a calculation with all the electrons."}, "notes": ["Sites are numbered by element in the order of the structure's list, and are given only where an element's atoms differ by 0.05 e or more.", "A Bader charge is not an oxidation state: in a salt it's usually smaller, and in an alloy it also counts how the atoms share the space.", "Our own script averages the atoms' charges, and gives any maximum of the density on a bond between two like atoms of a non-metal or metalloid to those atoms.", "Electrons between the atoms, as in an electride, count as an atom's unless the density has a maximum there.", "The values leave out spin–orbit coupling."], "structure": {"cell": {"a": 8.509, "b": 8.912, "c": 9.68}, "sites": [["Mg", "8l", 0, 0.1952, 0.1611], ["Mg", "8m", 0.2919, 0, 0.2496], ["Mg", "8n", 0.3178, 0.2936, 0], ["Pd", "4e", 0.1732, 0, 0], ["Pd", "4i", 0, 0, 0.3591], ["Sn", "2b", 0, 0.5, 0.5], ["Sn", "2d", 0.5, 0, 0.5]], "relaxed_in": "r²SCAN", "starting_structure": "a calculated one from the Alexandria database"}, "values": {"mean_charges_e": {"Mg": 1.42, "Pd": -2.97, "Sn": -2.56}, "charges_of_unlike_sites_e": {"Mg1": 1.39, "Mg2": 1.4, "Mg3": 1.46, "Pd1": -2.74, "Pd2": -3.2, "Sn1": -1.7, "Sn2": -3.43}, "mean_basin_volumes_Å3": {"Mg": 8.5, "Pd": 41.1, "Sn": 50.5}}, "ground_state": {"method": "r²SCAN", "program": "our DFT code", "energy_above_hull_meV_per_atom": 58, "magnetic_order": "none"}, "run_times": {"this_property": ["Our DFT code, r²SCAN single point with Bader charges (18 atoms, 256 k-points): 30 s on 16 vCPUs (Intel Xeon)."]}}